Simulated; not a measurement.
{"formula": "Ta6InSb", "space_group": "Pm-3", "property": "Mössbauer parameters", "of": {"nucleus": "121Sb"}, "method": {"name": "r²SCAN", "program": "dft", "known_error": "In our tests its isomer shifts missed 16 measured ones by 0.5 mm/s on average, and its quadrupole couplings missed 83 measured ones of various elements, three of them Sb's, by 10% in the median."}, "notes": ["The parameters are for atoms at rest. Velocities are for the γ ray of 37.13 keV.", "The isomer shift is against InSb, from the density at the nucleus by a straight line that is fitted to the measured shifts of 16 sites. In our tests that line put InSb itself at +0.47 mm/s, and not at zero. How well it ranks similar crystals hasn't been tested.", "The values leave out spin–orbit coupling."], "structure": {"cell": {"a": 5.288}, "sites": [["Ta", "6f", 0.2516, 0, 0.5], ["In", "1a", 0, 0, 0], ["Sb", "1b", 0.5, 0.5, 0.5]], "relaxed_in": "r²SCAN", "starting_structure": "a guess, made by putting other elements into a structure that a learned potential had relaxed, and scaling its cell"}, "values": {"sites": {"Sb": {"isomer_shift_mm_per_s": 3.62, "quadrupole_coupling_mm_per_s": 0}}}, "ground_state": {"method": "r²SCAN", "program": "dft", "energy_above_hull_meV_per_atom": 66, "magnetic_order": "none"}, "notes_on_the_results": {"notes": ["By Löwdin's projections, Sb's valence shell holds 1.39 s and 3.52 p electrons. These counts move charge from anions to cations, so they compare only between sites with like neighbours, and to about 0.03 electron. In a few test crystals an s electron was worth about −19 mm/s of shift, and a p electron +1."]}, "run_times": {"this_property": ["r²SCAN single point with electric field gradients (8 atoms, 2,662 k-points): 8 s on 16 vCPUs (AMD EPYC).", "r²SCAN single point with electric field gradients (8 atoms, 1,372 k-points): 14 s on 4 vCPUs (AMD EPYC).", "r²SCAN single point (8 atoms, 686 k-points): 14 s on 4 vCPUs (AMD EPYC).", "Together these used 4.0 vCPU-minutes."]}}